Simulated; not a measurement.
{"formula": "Rb2BaSn2Te4", "space_group": "C2/m", "property": "electric field gradients and quadrupole couplings", "method": {"name": "r²SCAN+rVV10", "program": "dft", "known_error": "In our tests on 74 crystals, 83 quadrupole couplings of various elements lay typically 10% from the measured ones, and within 25% four times in five, though small ones can be far off."}, "notes": ["The gradients are for atoms at rest. Vzz is the tensor's principal value of largest size. A coupling is the size of eQVzz/h, for the isotope's tabulated quadrupole moment Q (Stone, IAEA, INDC(NDS)-0833, 2021). A site's number counts its element's sites in the structure's order.", "Spin–orbit coupling is left out, which can move the gradients at and beside Sn and Te. In our tests it moved some heavy elements' by next to nothing, and Bi's in Bi₂Se₃ by over half.", "The remaining notes are on the crystal's structure and ground state.", "Without spin–orbit coupling, a narrow gap in r²SCAN+rVV10 of a compound of Sb, Te, Hg or Tl can be too wide as well as too narrow."], "caution": "Some of these results are doubtful; see the notes after them.", "values": {"sites": {"Rb": {"Vzz_1e21_V_per_m2": -1.79, "asymmetry": 0.03, "Vzz_axis": "towards a neighbouring Te", "isotope": "87Rb", "quadrupole_coupling_size_MHz": 5.77, "highest_NQR_line_MHz": 2.89}, "Ba": {"Vzz_1e21_V_per_m2": -4.45, "asymmetry": 0.84, "isotope": "137Ba", "quadrupole_coupling_size_MHz": 25.4, "highest_NQR_line_MHz": 14.1}, "Sn": {"Vzz_1e21_V_per_m2": -8.44, "asymmetry": 0.29}, "Te1": {"Vzz_1e21_V_per_m2": -30.4, "asymmetry": 0.56}, "Te2": {"Vzz_1e21_V_per_m2": 40.3, "asymmetry": 0.22}}}, "structure": {"cell": {"a": 19.092, "b": 4.497, "c": 9.388, "beta": 118.95}, "sites": [["Rb", "4i", 0.1145, 0, 0.542], ["Ba", "2a", 0, 0, 0], ["Sn", "4i", 0.295, 0, 0.9456], ["Te", "4i", 0.2016, 0, 0.2645], ["Te", "4i", 0.4512, 0, 0.2214]], "relaxed_in": "r²SCAN+rVV10", "starting_structure": "a calculated one from the Alexandria database"}, "ground_state": {"method": "r²SCAN+rVV10", "program": "dft", "energy_above_hull_meV_per_atom": 14, "magnetic_order": "none"}, "notes_on_the_results": {"notes": ["Where the asymmetry is near 1, Vzz's sign and axis say little."]}, "run_times": {"this_property": ["r²SCAN+rVV10 single point with electric field gradients (9 atoms, 120 k-points): 12 s on 16 vCPUs (Intel Xeon)."]}}